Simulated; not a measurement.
{"formula": "C10H6Cl6HgN2", "space_group": "P-4b2", "property": "orbital make-up of the electronic states", "method": {"name": "r²SCAN+rVV10, with Löwdin's projections of the states", "program": "our DFT code", "known_error": "In our tests on 61 crystals, our DFT code and VASP agreed within 0.05 eV on a centre and 1 point on a share nine times in ten, but another choice of orbitals often changes a share by 10 to 60% of itself, and typically moves a centre by 0.1 eV, or by 0.3 for an early metal's d and 0.7 for a metal's p."}, "notes": ["Our DFT code projects the states on free atoms' orbitals, made orthogonal by Löwdin's method, and our own script averages over energy, so counts and shares are approximate.", "A shell's centre is the mean energy of the middle 80% of its filled states, over all its element's atoms, and its marks are the means around their 10% and 90% points. Its count includes its share of the bonds, so a formally empty shell has one too.", "What a shell has below the lowest energy that is counted, as in the 2s bands of N, O and F, is left out, so its count can be short.", "Energies are from the valence-band top, and states are counted down to −12 eV, or −17 for Hg 5d. A shell may have gaps between its marks, so its centre is a mean and needn't be a level. Weight in a distant band can pull a mark far out, and the centre too.", "The shares of the highest filled and the lowest empty state are means over any states that are degenerate with them. Those within 0.3 eV can differ, since a flatter band nearby can outweigh that state.", "The rest of the states lies in shells that aren't named, such as most elements' outer s, or in no orbital, as between the atoms. Most metals' empty p shells aren't projected on, so their neighbours' counts and shares take in part of that weight.", "These states are calculated without spin–orbit coupling, which would split Hg 5d.", "The remaining notes are on the crystal's structure and ground state.", "The gap in r²SCAN+rVV10 is typically 20 to 30% too narrow, by our tests."], "values": {"filled_shells": {"Hg 5d": {"electrons_per_atom": 10.0, "centre_eV": -4.91, "lower_mark_eV": -5.7, "upper_mark_eV": -2.8}, "C 2p": {"electrons_per_atom": 2.7, "centre_eV": -5.36, "lower_mark_eV": -10.0, "upper_mark_eV": -1.0}, "N 2p": {"electrons_per_atom": 3.5, "centre_eV": -4.49, "lower_mark_eV": -9.2, "upper_mark_eV": -0.9}, "H 1s": {"electrons_per_atom": 0.7, "centre_eV": -6.08, "lower_mark_eV": -9.7, "upper_mark_eV": -3.7}, "Cl 3p": {"electrons_per_atom": 5.2, "centre_eV": -2.41, "lower_mark_eV": -5.7, "upper_mark_eV": -0.6}}, "shares_within_0.3_eV_of_the_valence_band_top_percent": {"Cl 3p": 58, "Hg 5d": 16, "N 2p": 15, "C 2p": 4, "H 1s": 1, "the rest": 5}, "shares_within_0.3_eV_of_the_conduction_band_bottom_percent": {"C 2p": 64, "N 2p": 26, "Cl 3p": 2, "the rest": 8}, "shares_of_the_highest_filled_state_percent": {"Cl 3p": 85, "Hg 5d": 13, "C 2p": 1, "N 2p": 1, "the rest": 1}, "shares_of_the_lowest_empty_state_percent": {"C 2p": 64, "N 2p": 26, "Cl 3p": 1, "the rest": 8}}, "structure": {"cell": {"a": 13.996, "c": 3.772}, "sites": [["Hg", "2c", 0, 0.5, 0], ["C", "4g", 0.2403, 0.7403, 0], ["C", "8i", 0.0983, 0.292, 0.1089], ["C", "8i", 0.1673, 0.2208, 0.1125], ["N", "4g", 0.38, 0.88, 0], ["H", "4g", 0.1857, 0.6857, 0], ["H", "8i", 0.0256, 0.2792, 0.1963], ["Cl", "4h", 0.0962, 0.5962, 0.5], ["Cl", "8i", 0.1079, 0.8631, 0.7416]], "relaxed_in": "r²SCAN+rVV10", "starting_structure": "a measured one from the Crystallography Open Database"}, "ground_state": {"method": "r²SCAN+rVV10", "program": "our DFT code", "energy_above_hull_meV_per_atom": 241, "magnetic_order": "none"}, "run_times": {"this_property": ["Our DFT code, r²SCAN+rVV10 single point with density of states (50 atoms, 63 k-points, 240-point k-mesh for the density of states): 2.4 min on 16 vCPUs (AMD EPYC)."]}}